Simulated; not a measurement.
{"formula": "C12H22O4Pb", "space_group": "P-1", "property": "refractive index and optical absorption", "method": {"name": "r²SCAN+rVV10 by independent particles, moved to HSE06's gap, without excitons, local fields, phonons or spin–orbit coupling", "program": "dft", "known_error": "In our tests on 54 crystals with direct gaps over 1.2 eV, it missed the refractive index measured below the gap by 3% on average, while Abbe numbers were about a quarter too high, and absorption near the edge was often only half the measured."}, "notes": ["Local fields would lower the index and the absorption most for light polarised perpendicular to its layers. In our tests on four layered semiconductors, that index less the one within the layers was 0.2 to 0.6 too high, so a large birefringence may be half the real one, and a small one many times too small or of the wrong sign. If p, d or f levels of Pb form a band edge, spin–orbit coupling mixes them, which can brighten a weak or forbidden transition, though not one that parity forbids, and can shrink the spread between polarisations.", "The onsets share the error of HSE06's gap. In our tests on 56 compounds of Tl, Pb or Bi, HSE06 without spin–orbit coupling missed the measured gap by 0.5 eV on average, and was usually too wide.", "Coordinates of k are in the reciprocal axes of the conventional cell.", "The remaining notes are on the crystal's structure and ground state.", "The gap in r²SCAN+rVV10 is typically 20 to 30% too narrow, by our tests.", "With spin–orbit coupling a gap in r²SCAN+rVV10 is usually too narrow, so it needn't be nearer the real one than the gap without."], "caution": "Some of these results are doubtful; see the notes after them.", "values": {"refractive_index_at_long_wavelengths": 1.65, "electronic_permittivity": 2.73, "refractive_index_at_589_nm": 1.67, "refractive_index_at_589_nm_by_polarisation": {"at 42° from a": 1.66, "at 47° from c": 1.66, "at 45° from c": 1.69}, "birefringence_at_long_wavelengths": 0.032, "birefringence_at_589_nm": 0.034, "abbe_number": 48, "onset_of_direct_absorption_at_1_per_μm_eV": 5.79, "onset_above_band_gap_eV": 0.21, "onset_of_direct_absorption_at_10_per_μm_eV": 5.94, "direct_absorption_at_589_nm_per_μm": 0, "efficiency_of_an_ideal_solar_cell_0.5_μm_thick_by_direct_absorption_percent": 0.0}, "structure": {"cell": {"a": 4.591, "b": 7.131, "c": 20.38, "alpha": 86.55, "beta": 85.18, "gamma": 89.7}, "sites": [["Pb", "2i", 0.2207, 0.2521, 0.4647], ["H", "2i", 0.05, 0.4367, 0.2256], ["H", "2i", 0.0311, 0.3067, -0.0074], ["H", "2i", 0.111, 0.4504, 0.099], ["H", "2i", 0.1867, 0.8708, 0.9638], ["H", "2i", 0.1269, 0.6909, 0.301], ["H", "2i", 0.1873, 0.208, 0.2261], ["H", "2i", 0.1577, 0.7205, 0.1744], ["H", "2i", 0.2302, 0.8895, 0.8371], ["H", "2i", 0.2343, 0.2175, 0.0999], ["H", "2i", 0.2808, 0.9114, 0.7123], ["H", "2i", 0.2473, 0.9256, 0.2993], ["H", "2i", 0.3073, 0.6355, 0.9659], ["H", "2i", 0.2421, 0.1537, 0.8908], ["H", "2i", 0.2935, 0.9493, 0.1742], ["H", "2i", 0.2844, 0.1714, 0.7651], ["H", "2i", 0.3611, 0.6588, 0.8387], ["H", "2i", 0.3376, 0.1679, 0.6369], ["H", "2i", 0.4228, 0.6867, 0.7127], ["H", "2i", 0.4436, 0.8158, 0.0666], ["H", "2i", 0.3946, 0.379, 0.8929], ["H", "2i", 0.4306, 0.4094, 0.6392], ["H", "2i", 0.4222, 0.4, 0.7645], ["C", "2i", 0.0155, 0.7107, 0.7749], ["C", "2i", 0.0366, 0.3043, 0.0994], ["C", "2i", 0.0864, 0.736, 0.6494], ["C", "2i", 0.1141, 0.7252, 0.963], ["C", "2i", 0.16, 0.7425, 0.8378], ["C", "2i", 0.216, 0.7635, 0.7135], ["C", "2i", 0.2774, 0.7514, 0.4224], ["C", "2i", 0.3221, 0.7794, 0.2991], ["C", "2i", 0.3602, 0.8015, 0.1737], ["C", "2i", 0.4485, 0.2302, 0.8894], ["C", "2i", 0.4816, 0.7331, 0.3611], ["C", "2i", 0.5121, 0.7481, 0.2358], ["O", "2i", 0.1721, 0.9099, 0.4348], ["O", "2i", 0.1705, 0.3269, 0.3495], ["O", "2i", 0.2106, 0.6066, 0.4602], ["O", "2i", 0.2324, 0.7796, 0.5949]], "relaxed_in": "r²SCAN+rVV10", "starting_structure": "a measured one from the Crystallography Open Database"}, "ground_state": {"method": "r²SCAN+rVV10", "program": "dft", "energy_above_hull_meV_per_atom": 56, "magnetic_order": "none"}, "notes_on_the_results": {"notes": ["Every transition is moved up by 0.99 eV, which makes the least direct gap 5.75 eV, as in HSE06. The band gap in HSE06 is 5.58 eV, and without phonons nothing is absorbed between the two.", "The transition across r²SCAN+rVV10's least direct gap, at the zone-boundary point k = (0, 0.5, 0), is forbidden or nearly so: its Kane energy 2|p|²/m is under 0.01 eV. The first transition at that point whose mean Kane energy is 1 eV or more lies 0.48 eV higher.", "Some polarisation reaches 1 per μm at 5.76 eV, and at 5.97 eV all of them do, a spread of 0.20 eV. The first polarisation lies at 38° from c and the last nearly perpendicular to the bc plane, 77° apart.", "Up to 13 eV, the mean ε₂, smoothed by 0.1 eV, has a peak of 2.1 at 7.7 eV.", "Spin–orbit coupling, which is left out, narrows the least direct gap by 0.43 eV, and may move the onsets by as much."]}, "run_times": {"this_property": ["HSE06 single point with band energies (78 atoms, 12 k-points, bands at 7 k-points): 40 s on 32 vCPUs (AMD EPYC).", "r²SCAN+rVV10 single point with independent-particle optics, 2 runs (78 atoms, 30 k-points): 42 s (1 k-point for the optics, 120 empty bands) and 12 min (172 empty bands, k·p interpolation between the k-points) on 16 vCPUs (AMD EPYC).", "Together these used 3.8 vCPU-hours."]}}